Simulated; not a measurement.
{"formula": "Sr3La2Ge4", "space_group": "P2_1/c", "property": "relaxed structure and formation energy", "method": {"name": "r²SCAN", "program": "dft", "known_error": "On alloys and other crystals with few anions or none in our tests, it missed measured formation enthalpies by 0.05 eV per atom and volumes by 1.5% on average. Its competing phases and elements may have used any of our builds. Put on one zero, their energies agreed within 0.13 meV per atom in nine of ten, but about one magnetic run in fifty ended in another state."}, "notes": ["A learned potential took the relaxation's first steps, and DFT finished it. No distortion of lower symmetry was looked for, except any that an order of spins or orbitals brings, so the crystal may be unstable against one.", "The hull is built from a list of measured and predicted phases of these elements, in the same method. Most of those were relaxed by a learned potential and then loosely by DFT, which in a few left the potential's cell as it was.", "A label such as Sr1 counts that element's sites, in the structure's order.", "The formation energy is relative to fcc Sr (ferromagnetic in r²SCAN, unlike the real metal; the moments lower that metal by about 8 meV per Sr atom), double hcp La and diamond Ge.", "Our list of phases has no other structure of this formula, so none was compared."], "caution": "Some of these results are doubtful; see the notes after them.", "structure": {"cell": {"a": 8.303, "b": 8.332, "c": 8.096, "beta": 105.38}, "sites": [["Sr", "2a", 0, 0, 0], ["Sr", "4e", 0.3004, 0.1847, 0.4138], ["La", "4e", 0.2607, 0.6794, 0.2483], ["Ge", "4e", 0.0103, 0.6065, 0.8883], ["Ge", "4e", 0.4228, 0.5355, 0.6175]], "relaxed_in": "r²SCAN", "before_relaxation": {"source": "a guess, made by putting other elements into another crystal's structure, and relaxing or resizing it with learned potentials", "space_group": "P2_1/c", "cell": {"a": 8.296, "b": 8.312, "c": 8.08, "beta": 105.76}, "sites": [["Sr", "2a", 0, 0, 0], ["Sr", "4e", 0.3016, 0.1826, 0.4118], ["La", "4e", 0.2606, 0.6767, 0.2476], ["Ge", "4e", 0.0055, 0.6087, 0.8862], ["Ge", "4e", 0.4231, 0.5349, 0.6183]]}}, "values": {"formation_energy_eV_per_atom": -0.86, "energy_above_hull_meV_per_atom": 0, "cohesive_energy_eV_per_atom": 4.06, "band_gap_eV": 0.47, "gap_is_direct": false, "least_direct_gap_eV": 0.61, "density_g_per_cm3": 5.11, "volume_Å3_per_atom": 30.0, "magnetic_order": "none", "dimensions_of_bonding": 3, "is_polar": false, "nearest_neighbours_Å": {"Ge–Ge": 2.57, "La–Ge": 3.05, "Sr–Ge": 3.25}, "neighbours": {"Sr1": "6 Ge (2 at 3.25, 2 at 3.40 and 2 at 3.41 Å), 4 La (2 at 3.66 and 2 at 3.68 Å) and 4 Sr (2 at 3.81 and 2 at 3.92 Å)", "Sr2": "6 Ge at 3.33 to 3.51 Å, 2 Sr at 3.81 and 3.92 Å and 3 La (1 at 4.09, 1 at 4.14 and 1 at 4.19 Å) [1 more Ge at 4.07 Å]", "La": "6 Ge at 3.05 to 3.26 Å and 5 Sr at 3.66 to 4.19 Å", "Ge1": "1 Ge at 2.57 Å, 3 La (1 at 3.16, 1 at 3.17 and 1 at 3.26 Å) and 5 Sr at 3.25 to 3.51 Å", "Ge2": "1 Ge at 2.63 Å, 3 La (1 at 3.05, 1 at 3.13 and 1 at 3.17 Å) and 4 Sr (1 at 3.33, 2 at 3.38 and 1 at 3.40 Å) [1 more Sr at 4.07 Å]"}, "lowest_mixture_of_other_formulas": [{"formula": "SrGe", "space_group": "Cmcm", "share_of_atoms": 0.444, "formation_energy_eV_per_atom": -0.721, "structure_is_from": "the Materials Project"}, {"formula": "La4Ge3", "space_group": "I-43d", "share_of_atoms": 0.389, "formation_energy_eV_per_atom": -0.974, "structure_is_by_analogy": true}, {"formula": "Sr2Ge", "space_group": "Pnma", "share_of_atoms": 0.167, "formation_energy_eV_per_atom": -0.649, "structure_is_from": "the Materials Project"}], "energy_above_that_mixture_meV_per_atom": -53}, "notes_on_the_results": {"notes": ["With a gap as narrow as this crystal's, r²SCAN can put the wrong valley lowest, as it does in Ge.", "The relaxed crystal is itself among the listed phases, one built by analogy with a form of La₂Nd₃Ge₄.", "No moments survive from a start with parallel spins.", "The band gap is indirect, from the zone-boundary point k = (0.5, 0, 0) to a point near k = (0.1, 0, −0.35). The least direct gap lies at a point near k = (0.22, 0.31, 0.4). Here k is in the reciprocal axes of the conventional cell.", "In r²SCAN, a gap as narrow as this crystal's is often half the real one, or less."]}, "run_times": {"relaxation_and_ground_state": ["The learned potential PET-MAD, first guess at the structure, which DFT may not use (18 atoms): 11 s on 4 vCPUs (AMD EPYC).", "r²SCAN single point, 3 runs (18 atoms): from 11 s (72 k-points) to 14 s (96 k-points) on 16 vCPUs (AMD EPYC), summing to 38 s.", "r²SCAN relaxation (18 atoms, 36 k-points, 5 steps): 17 s on 16 vCPUs (AMD EPYC).", "r²SCAN single point with band energies, 3 runs (18 atoms, 40 k-points): from 17 s (bands at 20 k-points) to 29 s (bands at 113 k-points) on 16 vCPUs (AMD EPYC), summing to 70 s.", "Together these used 34 vCPU-minutes."]}}